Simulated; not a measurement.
{"formula": "RbSbBr6", "space_group": "C2/c", "property": "electric field gradients and quadrupole couplings", "method": {"name": "r²SCAN+rVV10", "program": "dft", "known_error": "In our tests on 74 crystals, 83 quadrupole couplings of various elements lay typically 10% from the measured ones, and within 25% four times in five, though small ones can be far off."}, "notes": ["The gradients are for atoms at rest. Vzz is the tensor's principal value of largest size. A coupling is the size of eQVzz/h, for the isotope's tabulated quadrupole moment Q (Stone, IAEA, INDC(NDS)-0833, 2021). A site's number counts its element's sites in the structure's order.", "Spin–orbit coupling is left out, which can move the gradients at and beside Sb. In our tests it moved some heavy elements' by next to nothing, and Bi's in Bi₂Se₃ by over half.", "The remaining notes are on the crystal's structure and ground state.", "The gap of a halide in r²SCAN+rVV10 is typically 25 to 35% too narrow, by our tests."], "caution": "The crystal's structure or ground state is in some doubt; see the notes after the results.", "values": {"sites": {"Rb": {"Vzz_1e21_V_per_m2": -0.96, "asymmetry": 0.07, "isotope": "87Rb", "quadrupole_coupling_size_MHz": 3.09, "highest_NQR_line_MHz": 1.55}, "Sb": {"Vzz_1e21_V_per_m2": 1.89, "asymmetry": 0.36, "isotope": "121Sb", "quadrupole_coupling_size_MHz": 24.8, "highest_NQR_line_MHz": 7.27}, "Br1": {"Vzz_1e21_V_per_m2": 50.9, "asymmetry": 0.07, "Vzz_axis": "towards a neighbouring Sb", "isotope": "79Br", "quadrupole_coupling_size_MHz": 380, "highest_NQR_line_MHz": 190}, "Br2": {"Vzz_1e21_V_per_m2": 54.6, "asymmetry": 0.11, "Vzz_axis": "towards a neighbouring Sb", "isotope": "79Br", "quadrupole_coupling_size_MHz": 408, "highest_NQR_line_MHz": 204}, "Br3": {"Vzz_1e21_V_per_m2": 53.1, "asymmetry": 0.11, "Vzz_axis": "towards a neighbouring Sb", "isotope": "79Br", "quadrupole_coupling_size_MHz": 397, "highest_NQR_line_MHz": 199}}}, "structure": {"cell": {"a": 12.614, "b": 6.615, "c": 12.56, "beta": 100.02}, "sites": [["Rb", "4e", 0, 0.0859, 0.25], ["Sb", "4c", 0.25, 0.25, 0], ["Br", "8f", 0.074, 0.3939, 0.8881], ["Br", "8f", 0.1457, 0.0702, 0.5353], ["Br", "8f", 0.2043, 0.4147, 0.1725]], "relaxed_in": "r²SCAN+rVV10", "starting_structure": "a calculated one from the Alexandria database"}, "ground_state": {"method": "r²SCAN+rVV10", "program": "dft", "energy_above_hull_meV_per_atom": 0, "magnetic_order": "none"}, "notes_on_the_results": {"notes": ["By Löwdin's projections, Br1's p orbital along the axis of Vzz holds 1.47 electrons, and the two across it 1.94 each on average; Br2's p orbital along the axis of Vzz holds 1.44 electrons, and the two across it 1.95 each on average; Br3's p orbital along the axis of Vzz holds 1.45 electrons, and the two across it 1.94 each on average. These counts move charge from anions to cations, so they compare only between sites with like neighbours, and to about 0.03 electron. In our tests such counts followed large changes of a gradient, but not always those of about 10%.", "The remaining notes are on the crystal's structure and ground state.", "The crystal's relaxation moved far from the starting structure."]}, "run_times": {"this_property": ["r²SCAN+rVV10 single point with electric field gradients (16 atoms, 72 k-points): 10 s on 16 vCPUs (Intel Xeon).", "r²SCAN+rVV10 single point (16 atoms, 72 k-points): 17 s on 16 vCPUs (Intel Xeon).", "Together these used 7.2 vCPU-minutes."]}}